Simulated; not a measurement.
{"formula": "HgIn2HfBr6", "space_group": "P1", "property": "Bader charges", "method": {"name": "r²SCAN+rVV10, with Bader's analysis of the density", "program": "our DFT code", "known_error": "In our tests on over 100 crystals, our DFT code's and VASP's mean charges of an element differed by 0.01 e in the median, and by about 0.3 e at most, in perchlorates, where our DFT code's match a calculation with all the electrons."}, "notes": ["A Bader charge is not an oxidation state: in a salt it's usually smaller, and in an alloy it also counts how the atoms share the space.", "Our own script averages the atoms' charges, and gives any maximum of the density on a bond between two like atoms of a non-metal or metalloid to those atoms.", "The values leave out spin–orbit coupling.", "The remaining notes are on the crystal's structure and ground state.", "The gap of a halide in r²SCAN+rVV10 is typically 25 to 35% too narrow, by our tests."], "caution": "The crystal's structure or ground state is in some doubt; see the notes after the results.", "values": {"mean_charges_e": {"Hg": 0.03, "In": 0.72, "Hf": 2.3, "Br": -0.63}, "mean_basin_volumes_Å3": {"Hg": 33.0, "In": 28.8, "Hf": 12.5, "Br": 34.6}}, "structure": {"cell": {"a": 6.755, "b": 7.571, "c": 7.15, "alpha": 92.35, "beta": 99.3, "gamma": 118.94}, "sites": [["Hg", "1a", 0, 0, 0], ["In", "1a", 1.0129, 0.3759, 1.1575], ["In", "1a", 0.9598, 0.7616, 0.3429], ["Hf", "1a", -0.4896, 0.3665, 0.6636], ["Br", "1a", 0.5078, 0.6648, 0.4811], ["Br", "1a", 0.055, 0.1631, 0.5597], ["Br", "1a", 0.513, 1.0803, 0.8411], ["Br", "1a", 0.5292, 0.1968, 0.3502], ["Br", "1a", 0.4781, 0.5405, -0.0292], ["Br", "1a", 0.9599, 0.59, 0.7567]], "relaxed_in": "r²SCAN+rVV10", "starting_structure": "a calculated one from the Alexandria database"}, "ground_state": {"method": "r²SCAN+rVV10", "program": "our DFT code", "energy_above_hull_meV_per_atom": 43, "magnetic_order": "none"}, "notes_on_the_results": {"notes": ["The remaining notes are on the crystal's structure and ground state.", "The crystal's relaxation moved far from the starting structure."]}, "run_times": {"this_property": ["Our DFT code, r²SCAN+rVV10 single point with Bader charges (10 atoms, 140 k-points): 42 s on 16 vCPUs (Intel Xeon)."]}}